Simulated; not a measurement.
{"fragment": "SiI4", "formula": "SiI4", "face": "δ-Ni₂Si(100)", "about": "Part of a network of reactions for the thermal atomic layer deposition of Ni2Si on itself. The slab was cut from the crystal at rev-vdW-DF2's lattice (a = 5.016, b = 3.715, c = 7.040 Å), and is 6.9 Å thick, with its lowest 44% of atoms held and Ni outermost. In rev-vdW-DF2 it had the lowest surface energy, by only 1 to 3%, of 57 endings of 9 low-index faces that aren't polar, each in its smallest cell, at chemical potentials midway between those of the film's equilibria with its two neighbouring solids. In rev-vdW-DF2's tests of this slab with Cl, CO and an adatom, a finer k-mesh than the energies' moved an energy of adsorption by up to 0.007 eV (0.5%), a wider cell (where the site was the same) by 0.009 eV (0.7%), and more held layers by 0.07 eV (5.0%), where the percentages are of those energies' mean size. The film is taken to be this form of the crystal, though it may grow in another, or be amorphous.", "method": "Plane-wave PAW DFT. rev-vdW-DF2 made the structures and vibrations, from starts that learned potentials proposed, and r²SCAN+rVV10, optB88-vdW and RPBE are single points on those structures. optB88-vdW is close kin to rev-vdW-DF2, so their agreement shows little, and RPBE has no dispersion, so it binds large fragments too weakly. A star marks what is adsorbed. Each fragment is alone in its cell on a clean face, where a film that grows is crowded and rough. Energies are electronic, with no zero-point energy unless they say so. The slab is Ni48Si24, with its lowest 32 atoms held, in a cell of 1.05 nm² by 25 Å, with a dipole correction. Its k-mesh is 2×2 shifted for structures and 3×3 for energies, which are extrapolated from a Gaussian smearing of 0.2 eV. Each energy had a search for lower electronic states. rev-vdW-DF2's also tested for a magnet, and the other methods have spin only where it found one. Free molecules and solids were relaxed in rev-vdW-DF2 too, in cells and meshes of their own, and each method has one cutoff for them and the slab. Atoms count as bonded within 1.22 times the sum of their covalent radii plus 0.1 Å, and hollows of different stacking aren't told apart. Wavenumbers are with the slab held still, so by the reduced mass the stretch of a bond to one of its atoms is too low, by up to about half where that atom is much the lighter.", "search": "The learned potential PET-MAD relaxed 112 starts, which were made by bringing the free molecule down onto the face, so a form that lies behind a barrier isn't among them. It then tried 96 changes to the lowest. Another learned potential relaxed 144 more starts. DFT relaxed 5 of the proposed structures.", "known_errors": ["Against 9 binding energies of H, O and small molecules on Ru, Rh and Ir, derived from measurements, the mean absolute error was 0.33 eV (29% of the mean size) in rev-vdW-DF2, 0.49 (43%) in r²SCAN+rVV10, 0.33 (29%) in optB88-vdW and 0.29 (25%) in RPBE. In rev-vdW-DF2, all of them were too strong. RPBE's error is mostly that of NH₃ and two alkanes, which it binds too weakly or not at all. In rev-vdW-DF2, 7 differences between them of over 0.2 eV (0.61 on average) were 25% off, and 100% had the right sign. So rev-vdW-DF2 missed our pass mark (0.2 eV and 25%, with differences under 50% off and 85% right in sign). Trends between faces are barely tested. No measured case had a halogen, a precursor or a large ligand, or was on Mo or a compound.", "A random 75 early fragments were searched again, about three times as hard and from another seed. In rev-vdW-DF2 that found a state over 0.1 eV lower (3% of a mean formation energy) in 6 of them, by at most 0.8 eV. The larger ones among them had had about 50 to 65 starts on PET-MAD, where later ones have 112."], "first_starts_that_became_something_else_on_PET-MAD": {"SiI3* + I*": 21, "SiI2* + 2 I*": 9, "SiI* + 3 I*": 1}, "adsorption_energy_eV": {"reaction": "SiI4(g) → SiI4*", "rev-vdW-DF2": -2.0, "r²SCAN+rVV10": -2.15, "optB88-vdW": -2.04, "RPBE": -0.63, "range": "1.52 eV, 89% of their mean size (0.15 eV without RPBE)", "signs": "agree"}, "formation_energy_eV": {"reaction": "4 HI(g) + SiH4(g) → SiI4* + 4 H2(g)", "rev-vdW-DF2": -4.66, "r²SCAN+rVV10": -4.91, "optB88-vdW": -4.78, "RPBE": -2.95, "range": "1.96 eV, 45% of their mean size (0.25 eV without RPBE)", "signs": "agree"}, "desorption": {"about": "Whole, by detailed balance with an ideal gas, assuming that every collision sticks with no barrier, on 15 sites a nm². It may react sooner. The adsorbate's atoms vibrate harmonically on a rigid slab, with imaginary modes and those under 50 cm⁻¹ raised to that, which understates the entropy of what is loosely bound.", "°C": [200, 300, 400], "rev-vdW-DF2_zero_point_change_on_adsorbing_eV": 0.01, "free_energy_of_adsorption_at_10_Pa_eV": {"rev-vdW-DF2": [-0.66, -0.39, -0.13], "r²SCAN+rVV10": [-0.81, -0.55, -0.29], "optB88-vdW": [-0.7, -0.44, -0.17], "RPBE": [0.71, 0.97, 1.24]}, "log10_rate_constant_per_s": {"rev-vdW-DF2": [-3.4, 0.1, 2.5], "r²SCAN+rVV10": [-5.1, -1.3, 1.3], "optB88-vdW": [-3.9, -0.3, 2.2], "RPBE": [11.1, 12.1, 12.7], "range": [16.2, 13.4, 11.4], "range_without_RPBE": [1.7, 1.4, 1.2]}}, "in_rev-vdW-DF2": {"bonded": "I to 1 Ni (×2)", "bonds_to_the_slab_Å": {"I4–Ni(s)": [2.5], "I5–Ni(s)": [2.5]}, "own_bonds_Å": {"I1–Si2": 2.48, "Si2–I3": 2.5, "Si2–I4": 2.56, "Si2–I5": 2.56}, "bader_charge_e": -0.0, "bader_charges_e": {"I1": -0.38, "Si2": 1.15, "I3": -0.3, "I4": -0.24, "I5": -0.24}, "work_function_eV": {"clean": 4.95, "with_it": 4.53}, "d_band_centre_of_the_bonded_atoms_when_clean_eV": -1.34, "largest_move_of_a_slab_atom_Å": 0.11, "wavenumbers_cm-1": "12 17 21 33 34 45 65 68 70 111 112 114 304 323 374", "poses_and_their_eV_above_it_on_the_structures_mesh": [["I to 1 Ni (×3)", -0.01], ["I to 1 Ni (×2)", 0.0], ["I to 1 Ni (×2)", 0.12]], "structure_Å": "I1 0.00 0.00 5.89; Si2 -0.01 -0.01 3.41; I3 -1.54 -1.62 2.28; I4 2.38 -0.45 2.56; I5 -0.58 2.35 2.56; Ni(s) 2.20 -0.35 0.07; Ni(s) -0.47 2.18 0.07"}, "doubts": ["Some of these results are doubtful; see the notes after them."], "notes_on_the_results": {"doubts": ["In DFT 2 of its 5 starts didn't stay whole, and the lowest of those became SiI2* + 2 I*, so this minimum may be a high and short-lived one, whose energy is no guide to how strongly the face binds it."]}, "run_times": ["a search for a fragment's poses with the learned potential PET-MAD (77 atoms): 672 s on 16 vCPUs (AMD EPYC).", "relaxations with a learned potential, and not DFT (77 atoms): 23 s on one shared H100.", "rev-vdW-DF2 relaxation of a slab, 6 runs (72 to 77 atoms): 23 to 354 s each on 16 vCPUs (AMD EPYC, Intel Xeon).", "rev-vdW-DF2 single point on a slab, with a search for lower electronic states, 4 runs (72 to 77 atoms): 17 to 337 s each on 16 vCPUs (AMD EPYC).", "r²SCAN+rVV10 single point on a slab, with a search for lower electronic states, 2 runs (72 to 77 atoms): 100 to 198 s each on 16 vCPUs (AMD EPYC).", "optB88-vdW single point on a slab, with a search for lower electronic states, 2 runs (72 to 77 atoms): 37 to 51 s each on 16 vCPUs (AMD EPYC).", "RPBE single point on a slab, with a search for lower electronic states, 2 runs (72 to 77 atoms): 30 to 55 s each on 16 vCPUs (AMD EPYC).", "rev-vdW-DF2 force constants of an adsorbate by finite differences in the DFT code (77 atoms): 349 s on 16 vCPUs (AMD EPYC)."]}